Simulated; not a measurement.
{"formula": "BaZnSnF6", "space_group": "P3", "property": "relaxed structure and formation energy", "method": {"name": "r²SCAN", "program": "dft", "known_error": "On oxides and halides in our tests, it missed measured formation enthalpies by 0.07 eV per atom and volumes by 1% on average. Its competing phases and elements may have used any of our builds. Put on one zero, their energies agreed within 0.13 meV per atom in nine of ten, but about one magnetic run in fifty ended in another state."}, "notes": ["A learned potential took the relaxation's first steps, and DFT finished it. No distortion of lower symmetry was looked for, except any that an order of spins or orbitals brings, so the crystal may be unstable against one.", "The values with spin–orbit coupling rest on a further run, with no atom moved. All the others leave it out.", "The hull is built from a list of measured and predicted phases of these elements, in the same method. Most of those were relaxed by a learned potential and then loosely by DFT, which in a few left the potential's cell as it was.", "A label such as F1 counts that element's sites, in the structure's order.", "The formation energy is relative to bcc Ba, hcp Zn, grey Sn and F₂ molecules.", "Our list of phases has no other structure of this formula, so none was compared.", "The gap of a halide in r²SCAN is typically 25 to 35% too narrow, by our tests."], "values": {"formation_energy_eV_per_atom": -3.042, "energy_above_hull_meV_per_atom": 49, "cohesive_energy_eV_per_atom": 4.38, "band_gap_eV": 4.65, "gap_is_direct": false, "least_direct_gap_eV": 4.94, "density_g_per_cm3": 5.37, "volume_Å3_per_atom": 14.96, "magnetic_order": "none", "formation_energy_with_spin_orbit_eV_per_atom": -3.038, "band_gap_with_spin_orbit_eV": 4.61, "least_direct_gap_with_spin_orbit_eV": 4.9, "dimensions_of_bonding": 3, "is_polar": true, "nearest_neighbours_Å": {"Zn–F": 1.98, "Sn–F": 2.21, "Ba–F": 2.67}, "neighbours": {"Ba": "12 F at 2.67 to 3.20 Å [distorted BaF₁₂ anticuboctahedron]", "Zn": "6 F (3 at 1.98 and 3 at 2.12 Å) [ZnF₆ octahedron, angles 79 to 104°]", "Sn": "6 F (3 at 2.21 and 3 at 2.64 Å)", "F1": "1 Zn at 1.98 Å, 1 Sn at 2.64 Å and 2 Ba at 2.67 and 2.94 Å", "F2": "1 Zn at 2.12 Å, 1 Sn at 2.21 Å (Zn–F–Sn 104°) and 2 Ba at 2.73 and 3.20 Å"}, "shortest_distances_of_other_pairs_Å": {"Zn–Sn": 3.4, "Ba–Zn": 3.75, "Ba–Sn": 3.92}, "lowest_mixture_of_other_formulas": [{"formula": "BaSnF4", "space_group": "P4/nmm", "share_of_atoms": 0.476, "formation_energy_eV_per_atom": -3.338, "structure_is_from": "the Materials Project"}, {"formula": "Ba2Zn7F18", "space_group": "P-1", "share_of_atoms": 0.429, "formation_energy_eV_per_atom": -2.968, "structure_is_from": "the Materials Project"}, {"formula": "SnF2", "space_group": "Pbcn", "share_of_atoms": 0.095, "formation_energy_eV_per_atom": -2.406, "structure_is_from": "our own calculations"}], "energy_above_that_mixture_meV_per_atom": 49}, "structure": {"cell": {"a": 5.852, "c": 4.541}, "sites": [["Ba", "1a", 0, 0, 0], ["Zn", "1b", "1/3", "2/3", 0.3567], ["Sn", "1c", "2/3", "1/3", 0.4383], ["F", "3d", 0.1032, 0.7852, 0.5371], ["F", "3d", 0.4678, 0.0173, 0.1078]], "relaxed_in": "r²SCAN", "before_relaxation": {"source": "a calculated one from the Alexandria database", "space_group": "P3", "cell": {"a": 5.957, "c": 4.65}, "sites": [["Ba", "1a", 0, 0, 0], ["Zn", "1b", "1/3", "2/3", 0.3644], ["Sn", "1c", "2/3", "1/3", 0.447], ["F", "3d", 0.0873, 0.7675, 0.5457], ["F", "3d", 0.4533, 0.0143, 0.1166]]}}, "notes_on_the_results": {"notes": ["Through its 12 F, Ba shares faces with 2 Ba, 3 Zn and 3 Sn, and corners with 6 Ba, 3 Zn and 3 Sn. Through its 6 F, Zn shares faces with 3 Ba, edges with 3 Sn, and corners with 3 Ba. Through its 6 F, Sn shares faces with 3 Ba, edges with 3 Zn, and corners with 3 Ba.", "The SnF₂ in the mixture lies 4 meV per atom below a measured form, which is in space group C2/c (COD 1523455).", "No moments survive from a start with parallel spins.", "The band gap is indirect, from a point near k = (0.33, 0.33, 0.48) to M. The least direct gap lies at M. Here k is in the reciprocal axes of the conventional cell."]}, "run_times": {"relaxation_and_ground_state": ["The learned potential PET-MAD, first guess at the structure, which DFT may not use (9 atoms): 13 s on 4 vCPUs (AMD EPYC).", "r²SCAN single point, 3 runs (9 atoms): from 7 s (48 k-points) to 13 s (324 k-points) on 4 vCPUs (AMD EPYC), summing to 33 s.", "r²SCAN relaxation (9 atoms, 80 k-points, 6 steps): 12 s on 4 vCPUs (AMD EPYC).", "r²SCAN single point with band energies, 3 runs (9 atoms, 80 k-points): from 9 s (bands at 14 k-points) to 16 s (bands at 75 k-points) on 4 vCPUs (AMD EPYC), summing to 34 s.", "r²SCAN+SOC single point with band energies (9 atoms, 48 k-points, bands at 10 k-points): 21 s on 4 vCPUs (AMD EPYC).", "Together these used 7.5 vCPU-minutes."]}}